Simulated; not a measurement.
{"material": "amorphous SiO₂/largely crystalline HfO₂ with an oxide layer of Sn, at 10.9×10¹⁴ cations/cm²", "family": "thinner and thicker dipole layers between amorphous silica and largely crystalline hafnia", "design": {"dopant": "Sn", "codopant": null, "share": 50, "cations": 12}, "added_cations_1e14_per_cm2": {"Sn": 10.88}, "method": "Learned potentials made this structure. NEP89 quenched the two films, and PET-MAD relaxed them, and then, with every mass set to 25 u, melted the middle of the stack at 5000 K, held it at 3200 K for 4.5 ps, cooled it to 1400 K in 9 ps and then to 100 K, and relaxed it. r²SCAN at 500 eV (PAW, Γ point, dipole correction) then relaxed it for up to 12 steps, towards 0.12 eV/Å. Atoms tagged 0 stayed where the potentials put them, and those tagged 2 moved as one body. The undoped stacks' and crystalline oxides' values were calculated beforehand in the DFT code, with the same PAW files. A threshold shift is the vacuum step of a blank, which is the same stack with a layer of HfO₂, less this stack's. The blank's layer has as many cations as this one. What HSE06 adds to the blank is taken from a blank with eight. No cell was tested for whether bonds still join the silica to the hafnia.", "check_against_measurements": "At this dose the method failed its check. With La, Al and Y, mean shifts from the blank were 0.37 V off, where predicting no shift gives 0.29, though the three came out in the measured order. From the stack with no layer, which wasn't the check's zero, they were 0.20 V off. The measured values were interpolated or scaled from other doses, and the other elements and quantities are unchecked at this one. No measured shift was compared for Sn.", "limits": "There is no silicon channel, gate metal or fixed charge, and the layer was put at the interface by hand. The potentials have no explicit long-range electrostatics. PET-MAD's energies favour large dipoles more than r²SCAN's do, so it probably exaggerates differences between layers. The slab's free faces can set its gap. The melt's height is fixed by an assumed volume for each oxide, which the added thickness mostly repeats.", "note": "This is one small glass. Its step scatters from glass to glass by 0.6 to 1.2 V, depending on the layer, so only the mean of many is a prediction. A state's shares are as the DFT code divides it among the atoms, and another division would give other shares.", "zero_of_the_shifts": "The blank only adds HfO₂ to HfO₂, which should shift nothing, yet its vacuum step lies 0.41 ± 0.05 V from that of the stack with no layer, for an unknown cause. So the zero of these shifts is unsure by about that much, and those from the blank were mostly more negative than the measured ones.", "threshold_shift_of_all_cells_V": {"mean": 0.073, "standard_error": 0.07, "cells": 122, "mean_from_the_stack_with_no_layer": 0.473}, "r2SCAN": {"vacuum_step_hafnia_less_silica_eV": -1.884, "slab_gap_eV": 2.346, "highest_filled_state_shares": {"O": 0.96, "Si": 0.03, "Hf": 0.0, "Sn": 0.01}, "lowest_empty_state_shares": {"O": 0.59, "Si": 0.01, "Hf": 0.04, "Sn": 0.36}, "threshold_shift_V": -0.186, "largest_force_left_eV_per_angstrom": 0.106, "dopants": {"Sn": {"effective_coordination_number": 5.31, "oxygen_bond_angstrom": 2.057, "share_of_its_oxygens_on_Si": 0.22, "share_of_its_oxygens_on_Hf": 0.67}}, "Si_O_Si_bridges": 42, "oxygens_on_one_Si": 12, "O_O_bonds": 0}, "structure_from_the_learned_potentials": {"cell_angstrom": [10.5, 10.5, 31.0], "elements": "O O O Si O O Si Si O O O O O O Si O O Si Si O O O Si O O Si Si Si Si O O O Si Si O O O O O O O O O Si O Si O O O O O O Si Si Si O Si O Si O Si O O Si O Si Si O O O O O O O Hf Hf O O O Hf O O O Hf O Hf Hf O O O O Hf O Hf O O Hf O Hf O Hf O O Hf O Hf O O O O O O Hf O O O O Hf Hf Hf O O O O O Hf O Hf O O O Hf Hf Hf O O Hf O Hf O O O O O Sn Sn O Sn Sn O O O O O Sn O O O O O O O O O Sn O O O O Sn O Sn Sn O O O Sn Sn O Sn", "tags": "010101000100110001111001111100000010100001110011001100111000000011110011212111122111122221111111211112222122122221112211222111121211211221221121111111111111111111111111111111111111", "positions_angstrom": [[1.491, 1.993, 8.908], [5.603, 5.645, 11.609], [9.067, 2.102, 5.402], [7.626, 1.183, 17.156], [9.126, 8.83, 7.56], [3.058, 5.466, 12.376], [10.117, 4.784, 8.284], [3.852, 3.66, 6.571], [1.049, 8.034, 7.626], [8.54, 1.635, 18.468], [8.272, 7.332, 5.559], [5.706, 0.946, 8.129], [7.601, 2.33, 9.537], [0.303, 10.157, 9.111], [5.2, 6.271, 7.186], [8.322, 10.027, 5.364], [3.523, 3.583, 8.131], [0.689, 0.993, 9.92], [6.086, 8.157, 13.537], [8.145, 3.506, 11.802], [8.462, 6.251, 11.378], [2.605, 4.09, 5.659], [10.39, 8.672, 8.562], [1.808, 0.614, 11.11], [0.673, 6.099, 11.449], [8.807, 3.011, 10.413], [5.929, 9.666, 10.896], [1.704, 4.904, 11.64], [1.323, 4.971, 6.033], [8.034, 4.657, 5.756], [4.728, 7.453, 6.18], [4.507, 6.543, 8.633], [7.152, 0.854, 8.88], [3.943, 8.838, 6.476], [3.561, 7.457, 10.746], [4.949, 4.838, 6.481], [9.706, 4.312, 9.792], [9.481, 3.463, 7.58], [6.614, 1.457, 5.683], [8.233, 0.871, 7.661], [0.058, 4.29, 5.294], [7.163, 10.422, 10.173], [6.248, 0.4, 17.591], [4.185, 7.944, 9.308], [1.112, 4.947, 7.661], [1.286, 8.006, 6.014], [9.943, 1.789, 10.587], [3.712, 2.25, 10.306], [4.82, 10.1, 6.049], [6.773, 6.34, 7.447], [2.102, 4.308, 10.188], [10.044, 7.826, 9.904], [9.26, 3.594, 5.962], [5.319, 1.043, 6.539], [2.668, 3.056, 9.358], [5.577, 8.618, 9.735], [3.384, 1.078, 11.35], [9.29, 6.03, 7.644], [9.034, 8.709, 5.935], [0.013, 8.662, 5.286], [8.076, 6.075, 6.563], [2.578, 8.879, 5.625], [1.52, 6.485, 5.536], [8.101, 0.973, 6.038], [6.023, 9.008, 14.912], [4.26, 6.481, 11.927], [9.848, 7.032, 11.33], [9.931, 7.98, 12.685], [3.565, 8.89, 8.055], [4.25, 2.17, 6.143], [4.553, 10.486, 11.21], [0.284, 8.547, 15.563], [6.863, 5.404, 25.008], [3.182, 0.418, 17.964], [4.15, 5.642, 25.108], [3.45, 8.927, 21.24], [1.462, 9.952, 21.617], [4.541, 1.492, 15.434], [1.01, 2.356, 19.505], [4.267, 1.739, 25.147], [8.174, 0.29, 25.15], [3.47, 9.786, 23.052], [3.166, 5.92, 16.532], [6.305, 3.76, 19.99], [7.479, 2.48, 16.208], [6.932, 7.332, 24.322], [1.368, 3.598, 23.539], [5.229, 7.354, 25.541], [10.448, 3.522, 25.127], [10.209, 8.426, 19.52], [8.684, 3.264, 20.461], [9.474, 3.643, 18.574], [7.443, 4.203, 18.326], [1.172, 6.905, 19.846], [8.126, 1.393, 22.718], [8.527, 7.676, 16.133], [9.525, 9.112, 24.943], [4.963, 7.478, 21.117], [4.014, 5.686, 21.292], [2.315, 8.604, 19.632], [9.373, 8.844, 21.291], [7.991, 8.09, 25.714], [8.278, 6.214, 23.177], [9.141, 5.141, 24.702], [5.658, 1.988, 23.714], [2.776, 3.144, 20.146], [2.681, 2.148, 24.066], [4.861, 5.429, 23.293], [0.037, 7.138, 21.715], [2.296, 5.054, 24.545], [2.945, 0.031, 25.307], [8.45, 9.045, 23.233], [6.352, 3.91, 23.56], [4.994, 9.783, 20.171], [0.788, 7.088, 17.772], [2.216, 4.115, 21.822], [10.224, 6.801, 25.188], [4.14, 8.968, 24.777], [6.454, 8.321, 19.917], [6.638, 8.294, 16.67], [4.598, 3.689, 25.622], [5.458, 0.049, 25.268], [7.986, 3.329, 24.606], [2.699, 5.446, 19.656], [2.58, 7.06, 22.024], [1.3, 0.29, 19.701], [1.025, 3.72, 12.517], [9.352, 1.833, 24.484], [2.442, 3.544, 14.96], [0.173, 0.384, 25.095], [6.338, 6.318, 16.488], [4.466, 3.394, 15.059], [6.794, 0.149, 23.642], [7.295, 4.496, 16.128], [0.227, 2.851, 16.994], [2.844, 7.382, 25.003], [1.654, 0.252, 23.574], [4.653, 3.764, 21.301], [1.26, 6.859, 23.796], [5.765, 8.803, 23.374], [0.334, 1.851, 23.035], [10.345, 4.96, 23.028], [0.802, 8.828, 23.91], [7.102, 4.51, 21.781], [9.793, 8.575, 17.521], [8.255, 1.288, 20.635], [0.71, 6.044, 14.902], [0.005, 4.215, 15.358], [7.311, 5.149, 12.603], [8.662, 0.15, 16.335], [1.67, 0.672, 15.093], [3.33, 8.652, 15.839], [4.646, 7.463, 13.192], [10.293, 2.327, 14.493], [4.714, 5.919, 17.699], [7.554, 9.814, 20.867], [6.181, 4.223, 14.22], [7.271, 7.029, 13.718], [9.257, 4.823, 16.84], [3.373, 1.655, 12.879], [5.307, 7.901, 18.18], [5.19, 4.121, 16.699], [0.462, 10.312, 17.751], [6.487, 9.109, 12.285], [10.49, 1.026, 16.192], [5.362, 5.54, 19.53], [9.929, 0.278, 20.604], [3.108, 1.135, 20.454], [10.141, 5.292, 19.737], [9.437, 7.19, 14.415], [8.0, 7.263, 20.77], [3.363, 0.07, 16.039], [9.01, 5.556, 21.417], [6.34, 1.732, 20.243], [7.827, 8.681, 18.295], [4.454, 2.924, 18.921], [1.659, 2.24, 13.653], [4.806, 0.938, 19.07], [8.769, 5.101, 14.385], [1.859, 7.324, 16.076]]}, "structure_after_r2SCAN": {"cell_angstrom": [10.5, 10.5, 31.0], "elements": "O O O Si O O Si Si O O O O O O Si O O Si Si O O O Si O O Si Si Si Si O O O Si Si O O O O O O O O O Si O Si O O O O O O Si Si Si O Si O Si O Si O O Si O Si Si O O O O O O O Hf Hf O O O Hf O O O Hf O Hf Hf O O O O Hf O Hf O O Hf O Hf O Hf O O Hf O Hf O O O O O O Hf O O O O Hf Hf Hf O O O O O Hf O Hf O O O Hf Hf Hf O O Hf O Hf O O O O O Sn Sn O Sn Sn O O O O O Sn O O O O O O O O O Sn O O O O Sn O Sn Sn O O O Sn Sn O Sn", "tags": "010101000100110001111001111100000010100001110011001100111000000011110011212111122111122221111111211112222122122221112211222111121211211221221121111111111111111111111111111111111111", "positions_angstrom": [[1.491, 1.993, 8.908], [5.525, 5.67, 11.485], [9.067, 2.102, 5.402], [7.501, 1.182, 16.867], [9.126, 8.83, 7.56], [3.004, 5.458, 12.361], [10.117, 4.784, 8.284], [3.852, 3.66, 6.571], [1.049, 8.034, 7.626], [8.422, 1.634, 18.175], [8.272, 7.332, 5.559], [5.706, 0.946, 8.129], [7.583, 2.336, 9.514], [0.35, 10.133, 9.167], [5.2, 6.271, 7.186], [8.322, 10.027, 5.364], [3.523, 3.583, 8.131], [0.677, 1.014, 9.926], [6.004, 8.173, 13.45], [8.087, 3.492, 11.756], [8.414, 6.224, 11.333], [2.605, 4.09, 5.659], [10.39, 8.672, 8.562], [1.778, 0.76, 11.206], [0.65, 6.149, 11.38], [8.787, 3.015, 10.388], [5.899, 9.691, 10.875], [1.645, 4.932, 11.596], [1.323, 4.971, 6.033], [8.034, 4.657, 5.756], [4.728, 7.453, 6.18], [4.507, 6.543, 8.633], [7.152, 0.854, 8.88], [3.943, 8.838, 6.476], [3.458, 7.453, 10.695], [4.949, 4.838, 6.481], [9.711, 4.305, 9.789], [9.481, 3.463, 7.58], [6.614, 1.457, 5.683], [8.233, 0.871, 7.661], [0.058, 4.29, 5.294], [7.152, 10.417, 10.161], [6.116, 0.429, 17.332], [4.147, 7.939, 9.291], [1.112, 4.947, 7.661], [1.286, 8.006, 6.014], [9.913, 1.784, 10.573], [3.742, 2.244, 10.233], [4.82, 10.1, 6.049], [6.773, 6.34, 7.447], [2.101, 4.304, 10.179], [9.983, 7.814, 9.856], [9.26, 3.594, 5.962], [5.319, 1.043, 6.539], [2.665, 3.061, 9.34], [5.523, 8.622, 9.751], [3.417, 1.158, 11.35], [9.29, 6.03, 7.644], [9.034, 8.709, 5.935], [0.013, 8.662, 5.286], [8.076, 6.075, 6.563], [2.578, 8.879, 5.625], [1.52, 6.485, 5.536], [8.101, 0.973, 6.038], [5.891, 9.06, 14.795], [4.184, 6.483, 11.854], [9.785, 7.032, 11.27], [9.832, 8.009, 12.591], [3.565, 8.89, 8.055], [4.25, 2.17, 6.143], [4.524, 10.506, 11.236], [0.154, 8.566, 15.36], [6.769, 5.469, 24.698], [3.037, 0.472, 17.706], [4.057, 5.706, 24.798], [3.325, 8.976, 20.928], [1.355, 10.048, 21.311], [4.386, 1.604, 15.267], [0.875, 2.449, 19.215], [4.174, 1.803, 24.837], [8.081, 0.354, 24.84], [3.354, 9.815, 22.742], [3.114, 5.928, 16.152], [6.243, 3.783, 19.684], [7.351, 2.479, 15.928], [6.838, 7.396, 24.012], [1.275, 3.662, 23.229], [5.135, 7.419, 25.231], [10.355, 3.586, 24.817], [10.051, 8.273, 19.259], [8.578, 3.251, 20.167], [9.48, 3.578, 18.32], [7.395, 4.209, 18.052], [1.104, 6.911, 19.612], [8.046, 1.443, 22.41], [8.458, 7.557, 16.01], [9.431, 9.177, 24.633], [4.845, 7.539, 20.86], [3.959, 5.719, 20.998], [2.15, 8.69, 19.346], [9.245, 8.863, 20.998], [7.897, 8.155, 25.404], [8.184, 6.279, 22.867], [9.047, 5.206, 24.392], [5.564, 2.053, 23.404], [2.678, 3.217, 19.839], [2.588, 2.213, 23.756], [4.767, 5.493, 22.983], [-0.076, 7.19, 21.474], [2.203, 5.119, 24.235], [2.852, 0.095, 24.997], [8.356, 9.11, 22.923], [6.259, 3.975, 23.25], [4.854, 9.825, 19.861], [0.778, 7.089, 17.523], [2.119, 4.224, 21.493], [10.13, 6.866, 24.878], [4.046, 9.033, 24.467], [6.325, 8.351, 19.654], [6.561, 8.246, 16.479], [4.504, 3.754, 25.312], [5.365, 0.114, 24.958], [7.892, 3.393, 24.296], [2.714, 5.489, 19.256], [2.434, 7.076, 21.608], [1.215, 0.353, 19.393], [0.898, 3.769, 12.44], [9.258, 1.898, 24.174], [2.144, 3.516, 14.808], [0.079, 0.448, 24.785], [6.229, 6.286, 16.31], [4.255, 3.498, 14.847], [6.701, 0.213, 23.332], [7.225, 4.484, 15.937], [0.133, 2.715, 16.716], [2.75, 7.446, 24.693], [1.56, 0.317, 23.264], [4.563, 3.797, 21.015], [1.167, 6.924, 23.486], [5.672, 8.867, 23.064], [0.242, 1.921, 22.722], [10.229, 4.986, 22.711], [0.709, 8.893, 23.6], [7.014, 4.563, 21.474], [9.717, 8.532, 17.304], [8.14, 1.285, 20.324], [0.586, 6.037, 14.673], [0.001, 4.131, 15.101], [7.205, 5.12, 12.5], [8.507, 0.127, 16.039], [1.573, 0.594, 14.806], [3.204, 8.684, 15.574], [4.572, 7.484, 13.093], [10.146, 2.236, 14.214], [4.555, 5.912, 17.473], [7.408, 9.843, 20.625], [6.014, 4.246, 14.028], [7.171, 7.04, 13.644], [9.261, 4.744, 16.598], [3.392, 1.867, 12.816], [5.167, 7.915, 17.926], [5.051, 4.13, 16.485], [0.313, 10.293, 17.51], [6.478, 9.126, 12.24], [10.354, 0.926, 15.881], [5.341, 5.597, 19.278], [9.794, 0.234, 20.217], [2.985, 1.221, 20.159], [10.095, 5.285, 19.5], [9.312, 7.13, 14.262], [7.872, 7.283, 20.481], [3.292, 0.095, 15.79], [8.902, 5.597, 21.116], [6.224, 1.758, 19.966], [7.713, 8.746, 18.072], [4.369, 2.976, 18.647], [1.514, 2.156, 13.41], [4.699, 0.991, 18.777], [8.654, 5.052, 14.205], [1.762, 7.33, 15.787]]}, "run_times": ["melt and quench of 2 cells with the learned potential PET-MAD, 64 runs (180 atoms): 2,368 to 6,278 s each on 4 vCPUs (AMD EPYC, Intel Xeon).", "r²SCAN relaxation, 126 runs (180 atoms): 95 to 953 s each on 16 vCPUs (AMD EPYC, Intel Xeon).", "HSE06 single point, 4 runs (180 atoms): 495 to 912 s each on 16 vCPUs (AMD EPYC, Intel Xeon)."]}